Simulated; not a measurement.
{"title": "Later ligand exchange, on amorphous SiO₂ with 4.1 OH per nm²: first SnBr₄ binds at O–H and loses Br as HBr; and in this step the grafted group loses Br as HBr to another O–H", "sort": "later ligand exchange", "process": "Steps of this sort occur in a precursor's half-cycle of atomic layer deposition. These molecules and this surface are one of many combinations that were calculated for comparison, and need not be a working process.", "equation": "O–H* + O–SnBr₃* → (O)₂SnBr₂* + HBr", "notation": "A star marks what is bound to the surface. The atoms before a grafted atom count the surface's hydrogens that its ligands have taken, and it may be bonded to more.", "surface": "amorphous SiO₂ with 4.1 OH per nm², carrying the product of O–H* + SnBr₄ → O–SnBr₃* + HBr. Its Sn atom is bonded to one O of the face's own", "molecules": ["SnBr₄, tin tetrabromide", "HBr, hydrogen bromide"], "series": [{"series": "on several surfaces: first SnBr₄ binds at X–H and loses Br as HBr; and in this step the grafted group loses Br as HBr to another X–H", "what_changes": "the surface", "here": "amorphous SiO₂ with 4.1 OH per nm²"}, {"series": "on amorphous SiO₂ with 4.1 OH per nm²: first MBr₄ binds at O–H and loses Br as HBr; and in this step the grafted group loses Br as HBr to another O–H", "what_changes": "the central atom M", "here": "Sn"}, {"series": "on amorphous SiO₂ with 4.1 OH per nm²: first SnL₄ binds at O–H and loses L as HL; and in this step the grafted group loses L as HL to another O–H", "what_changes": "the ligand L", "here": "Br"}], "method": {"slab": "The slab was cut from a glass that the learned potential PET-MAD-S 1.6 quenched from the melt, and that r²SCAN+rVV10 relaxed to zero stress. Its lower part is held, and the cut bonds there are capped with H or OH. That potential chose which silanols to condense, and annealed the top, and r²SCAN+rVV10 then chose among several forms. This is one patch of 1.5 nm² of one glass, whose sites differ from each other and from other patches'. It has strained small rings, and hollows about 5 Å deep. The first exchange was kept to silanols with another Si's within 3.2 Å, so that a second is in reach. For this record DFT relaxed all but the 34 held atoms of the slab's 104 (SnSi₂₉H₁₁O₆₀Br₃), in a periodic cell of 12.05 by 12.04 Å at 91° (1.45 nm²) that is 25 Å high.", "dft": "Plane-wave PAW DFT in our DFT code, with a cutoff of 540 eV (around which the plane waves fade out), the Γ point alone, Gaussian smearing of 0.01 eV and a dipole correction. Each gas is one molecule in a box, at the same cutoff. Structures were converged on r²SCAN+rVV10's own forces, to 0.03 eV/Å unless a doubt says otherwise, by our optimiser, in which a learned potential only chooses the next point. Each energy is then a single point with a search for lower electronic states, magnetic ones included. The values in HSE06-D3(BJ), rev-vdW-DF2, RPBE and ωB97M-V are such single points on r²SCAN+rVV10's structures, and not those methods' own minima or saddles. RPBE has no dispersion term, so can put a state that dispersion binds, as it does a large adsorbed molecule, far too high.", "search": "Paths were searched with the potential PET-MAD (PET-MAD-S 1.6, learned from r²SCAN without spin), with D3(BJ) added. From 6 choices of reacting atoms it relaxed 224 poses with the bonds half made, tried to climb from 32 of them to saddles, and drove the bonds from 20 other starts, and found 47 paths, repeats included. A second learned potential made 158 further searches for saddles. The path that is given began as the second potential's proposal. 8 of the lowest paths were then tried in DFT. The record gives one that runs downhill from the gas if there is one, and otherwise the lowest, preferring those without side reactions. Each saddle has a negative curvature in DFT, and was followed down on both sides. A lower path, or another reaction altogether, may exist.", "clusters": "A value “on a cluster” is the slab's in ωB97M-V, plus the named method's less ωB97M-V's on H5Br3O2SiSn, which is cut from each structure around the reacting atoms, with H on its 4 cut bonds. A gas is its own cluster. Those runs are our DFT code's, all-electron and scalar-relativistic, with the functionals in x2c-TZVPPall with added diffuse functions, and with no counterpoise correction. CCSD(T) is on restricted Hartree–Fock orbitals, with a frozen core and frozen natural orbitals, in x2c-TZVPPall, and MP2 adds the step to x2c-QZVPPall with diffuse functions, without extrapolating. Whatever the cluster leaves out, such as most of a molecule's binding by dispersion, stays the hybrid's. As a test of the cut, the change from r²SCAN+rVV10 to ωB97M-V in the barrier differs by 0.00 eV between cluster and slab, or 0% of that value.", "zero_point_terms": "They are harmonic, from the vibrations of 8 atoms at and around the reacting bonds, with all the others held. Each is for r²SCAN+rVV10's own states, and needn't suit a method whose value is between others.", "warnings": "The optimiser's points go through the program's interface for dynamics, which can warn of a trajectory's energy whenever the search jumps to an unrelated structure. A real change of electronic state at a given structure shows against its single point, and is then listed as a doubt."}, "known_errors": ["This sort of step missed our check against measurements. Against 4 measured apparent activation energies, of silanes with silica's OH and of water with Al–CH₃, with zero-point terms added, r²SCAN+rVV10 was off by 0.27 eV on average (31% of their mean size), and too low in 2. On the same structures the error was 0.26 eV (30%) in HSE06-D3(BJ), 0.28 eV (33%) in rev-vdW-DF2, 0.48 eV (56%) in RPBE. Of 5 differences over 0.3 eV between those cases, r²SCAN+rVV10 had the right sign in 3, and was off by 0.45 eV (55%) on average. One reference was measured in supercritical CO₂, and one is our slope through two measured rates. No barrier of a metal precursor, or on a nitride, was checked. As a rough test of energies, one molecule's ligand exchanges in r²SCAN+rVV10 released this share of a whole cycle's measured heat, which includes the film's condensation: 72% for Al₂O₃.", "In 97 random steps of this kind, searched with one potential, a second search with twice the tries found a path more than 0.1 eV lower, or one with no barrier, in 16, where barriers averaged 0.9 eV. Three slower ones hadn't ended, and neither search can find a mechanism that wasn't among its routes.", "On our structures, mostly of non-metals, VASP's single points repeated 133 of r²SCAN+rVV10's barriers to 0.008 eV on average (1% of their mean size), and 159 reaction energies to 0.012 eV (1%). A finer k-mesh moved such values by under 0.01 eV on average (under 1%), and by 0.17 eV at most.", "Energies are electronic ones, extrapolated to no smearing, with no zero-point, thermal or entropy terms and no spin–orbit coupling. They hold for this slab and coverage, and the slab's size wasn't varied for this case."], "reacting_bonds": {"site_and_mechanism": "at an OH bonded to one Si, with that group's own hydrogen", "bonds_to_form": ["H97–Br104", "Sn101–O96"], "bonds_to_break": ["O96–H97"], "bonds_free_to_break_or_stay": ["Sn101–Br104"]}, "outcome": "Two saddles were found on the path. The path's largest rise is from the surface before the step to the products apart.", "values": [{"quantity": "barrier", "definition": "The energy of saddle 2 less that of the surface before the step. It's the path's largest rise from a minimum to a later saddle.", "eV": {"r²SCAN+rVV10": 1.21, "CCSD(T) on a cluster": 1.34, "HSE06-D3(BJ)": 1.41, "rev-vdW-DF2": 1.25, "RPBE": 1.38, "ωB97M-V": 1.36}, "agreement": "The slab's 4 methods with dispersion span 0.20 eV, or 17% of r²SCAN+rVV10's value.", "zero_point_term_to_add_eV": {"r²SCAN+rVV10": -0.14}}, {"quantity": "reverse barrier", "definition": "The energy of saddle 2 less that of the path's end. It's the largest such rise on the way back from the path's end.", "eV": {"r²SCAN+rVV10": 0.33, "CCSD(T) on a cluster": 0.51, "HSE06-D3(BJ)": 0.43, "rev-vdW-DF2": 0.34, "RPBE": 0.28, "ωB97M-V": 0.48}, "agreement": "The slab's 4 methods with dispersion span 0.15 eV, or 45% of r²SCAN+rVV10's value.", "zero_point_term_to_add_eV": {"r²SCAN+rVV10": -0.03}}, {"quantity": "largest rise", "definition": "Each method's own largest rise from one state to a later one, between the reactants and the products, among the states that it calculated. In r²SCAN+rVV10 it's from the surface before the step to the products apart.", "eV": {"r²SCAN+rVV10": 1.26, "CCSD(T) on a cluster": 1.34, "HSE06-D3(BJ)": 1.41, "rev-vdW-DF2": 1.25, "RPBE": 1.38, "ωB97M-V": 1.36}, "agreement": "The slab's 4 methods with dispersion span 0.16 eV, or 13% of r²SCAN+rVV10's value.", "zero_point_term_to_add_eV": {"r²SCAN+rVV10": -0.15}}, {"quantity": "reaction energy", "definition": "The energy of the products apart less that of the surface before the step. It's negative where the step releases energy. The surface after was relaxed from this path's end, and may not be in its lowest form.", "eV": {"r²SCAN+rVV10": 1.26, "CCSD(T) on a cluster": 1.2, "HSE06-D3(BJ)": 1.41, "rev-vdW-DF2": 1.23, "RPBE": 1.0, "ωB97M-V": 1.24}, "agreement": "The slab's 4 methods with dispersion agree on the sign, and span 0.18 eV, or 14% of r²SCAN+rVV10's value. RPBE, without dispersion, has the same sign as r²SCAN+rVV10.", "zero_point_term_to_add_eV": {"r²SCAN+rVV10": -0.15}}, {"quantity": "reaction energy before anything leaves", "definition": "The energy of the path's end less that of the surface before the step.", "eV": {"r²SCAN+rVV10": 0.89, "CCSD(T) on a cluster": 0.83, "HSE06-D3(BJ)": 0.98, "rev-vdW-DF2": 0.91, "RPBE": 1.1, "ωB97M-V": 0.87}, "agreement": "The slab's 4 methods with dispersion agree on the sign, and span 0.11 eV, or 12% of r²SCAN+rVV10's value. RPBE, without dispersion, has the same sign as r²SCAN+rVV10.", "zero_point_term_to_add_eV": {"r²SCAN+rVV10": -0.11}}, {"quantity": "desorption energy of what leaves", "definition": "The energy of the products apart less that of the path's end. It includes the surface's relaxation afterwards, and no barrier to it was searched for.", "eV": {"r²SCAN+rVV10": 0.37, "CCSD(T) on a cluster": 0.37, "HSE06-D3(BJ)": 0.43, "rev-vdW-DF2": 0.33, "RPBE": -0.1, "ωB97M-V": 0.37}, "agreement": "The slab's 4 methods with dispersion agree on the sign, and span 0.10 eV, or 27% of r²SCAN+rVV10's value. RPBE, without dispersion, has the opposite sign to r²SCAN+rVV10.", "zero_point_term_to_add_eV": {"r²SCAN+rVV10": -0.04}}], "rate_constants": {"about": "log₁₀ of rates in s⁻¹ over one saddle at one site, by harmonic transition-state theory. Each takes its method's energies, and r²SCAN+rVV10's quantum vibrations of the atoms that the zero-point terms cover, with those under 50 cm⁻¹ raised to that. The spread is that of the methods with dispersion. It isn't the whole error, since tunnelling, other paths, anharmonic motion and the other atoms' entropy are left out. None is given where a barrier is too low for the theory, or from a molecule that the method binds by under 3kT. They haven't been checked against measurements, and aren't rates of growth or etching.", "tables": [{"of": "From the surface before the step over saddle 2.", "rates": [{"celsius": 100, "log10_per_second": {"r²SCAN+rVV10": -2.1, "CCSD(T) on a cluster": -3.9, "HSE06-D3(BJ)": -4.8, "rev-vdW-DF2": -2.7, "RPBE": -4.4, "ωB97M-V": -4.1}, "spread_in_decades": 2.7}, {"celsius": 200, "log10_per_second": {"r²SCAN+rVV10": 0.9, "CCSD(T) on a cluster": -0.5, "HSE06-D3(BJ)": -1.2, "rev-vdW-DF2": 0.5, "RPBE": -0.9, "ωB97M-V": -0.7}, "spread_in_decades": 2.1}, {"celsius": 300, "log10_per_second": {"r²SCAN+rVV10": 2.9, "CCSD(T) on a cluster": 1.8, "HSE06-D3(BJ)": 1.2, "rev-vdW-DF2": 2.6, "RPBE": 1.4, "ωB97M-V": 1.6}, "spread_in_decades": 1.7}, {"celsius": 400, "log10_per_second": {"r²SCAN+rVV10": 4.3, "CCSD(T) on a cluster": 3.3, "HSE06-D3(BJ)": 2.8, "rev-vdW-DF2": 4.0, "RPBE": 3.0, "ωB97M-V": 3.2}, "spread_in_decades": 1.5}]}, {"of": "Backwards from the path's end over saddle 2. The molecule can desorb instead, so this doesn't rank gases by how readily they react.", "rates": [{"celsius": 100, "log10_per_second": {"r²SCAN+rVV10": 8.1, "CCSD(T) on a cluster": 5.7, "HSE06-D3(BJ)": 6.7, "rev-vdW-DF2": 7.9, "RPBE": null, "ωB97M-V": 6.0}, "spread_in_decades": 2.4}, {"celsius": 200, "log10_per_second": {"r²SCAN+rVV10": 8.9, "CCSD(T) on a cluster": 7.0, "HSE06-D3(BJ)": 7.8, "rev-vdW-DF2": 8.7, "RPBE": null, "ωB97M-V": 7.2}, "spread_in_decades": 1.9}, {"celsius": 300, "log10_per_second": {"r²SCAN+rVV10": 9.4, "CCSD(T) on a cluster": 7.8, "HSE06-D3(BJ)": 8.5, "rev-vdW-DF2": 9.3, "RPBE": null, "ωB97M-V": 8.0}, "spread_in_decades": 1.6}, {"celsius": 400, "log10_per_second": {"r²SCAN+rVV10": 9.8, "CCSD(T) on a cluster": 8.4, "HSE06-D3(BJ)": 9.0, "rev-vdW-DF2": 9.7, "RPBE": null, "ωB97M-V": 8.6}, "spread_in_decades": 1.4}]}]}, "notes": ["A separate search over sites and conformers found no product of this equation alone that lies more than 0.05 eV below this path's."], "states": {"about": "All of these are r²SCAN+rVV10's, unless a key names another method. An atom's number is its place in the cell, and a bonded neighbour is any atom within about 1.3 times the sum of the covalent radii, which at a saddle can be a mere contact. Energies count from the surface before the step, with any arriving gas far away. An imaginary wavenumber is from DFT's curvature along a direction that the optimiser's model gave, so its size is a lower limit. Stiff vibrations are the harmonic ones above 1300 cm⁻¹, of the atoms around the reacting bonds alone. A slab's gap and edges are those of the whole thin slab at its k-points, surface states and underside included, so they aren't the material's own. Where a molecule has no bound empty level, its LUMO is a state of its box. The dipole is the whole cell's, and is positive where its positive end is on top.", "in_order": [{"state": "the surface before the step", "is": "a minimum", "energy_eV": 0.0, "lengths_Å": {"H97–Br104": 5.07, "Sn101–O96": 4.36, "O96–H97": 0.97, "Sn101–Br104": 2.43}, "stiff_vibrations_per_cm": [3660], "bonded_neighbours_Å": {"O96": "H97 0.97, Si72 1.63", "H97": "O96 0.97", "Sn101": "O100 1.96, Br102 2.43, Br104 2.43, Br103 2.46", "Br104": "Sn101 2.43"}, "bader_charges_e": {"O96": -1.45, "H97": 0.63, "Sn101": 1.95, "Br104": -0.41}, "gap_eV": {"r²SCAN+rVV10": 3.79, "HSE06-D3(BJ)": 4.84}, "band_edges_from_the_vacuum_eV": {"r²SCAN+rVV10": {"highest_filled": -8.04, "lowest_empty": -4.24}, "HSE06-D3(BJ)": {"highest_filled": -8.79, "lowest_empty": -3.95}}, "dipole_e_Å": -0.33}, {"state": "the path's start", "is": "a minimum", "energy_eV": 0.02, "lengths_Å": {"H97–Br104": 3.48, "Sn101–O96": 3.0, "O96–H97": 0.98, "Sn101–Br104": 2.48}}, {"state": "saddle 1", "is": "a saddle", "energy_eV": 0.2, "lengths_Å": {"H97–Br104": 3.13, "Sn101–O96": 2.49, "O96–H97": 0.99, "Sn101–Br104": 2.51}, "angles_deg": {"O96–H97–Br104": 95, "Sn101–Br104–H97": 64, "H97–O96–Sn101": 113, "Br104–Sn101–O96": 85}, "imaginary_wavenumber_per_cm": 22, "stiff_vibrations_per_cm": [3183], "bonded_neighbours_Å": {"O96": "H97 0.99, Si72 1.65, Sn101 2.49", "H97": "O96 0.99", "Sn101": "O100 1.96, O96 2.49, Br102 2.44, Br103 2.50, Br104 2.51", "Br104": "Sn101 2.51"}, "bader_charges_e": {"O96": -1.49, "H97": 0.67, "Sn101": 2.02, "Br104": -0.46}, "gap_eV": {"r²SCAN+rVV10": 3.39, "HSE06-D3(BJ)": 4.23}, "dipole_e_Å": -0.64}, {"state": "intermediate 1", "is": "a minimum", "energy_eV": 0.13, "lengths_Å": {"H97–Br104": 3.01, "Sn101–O96": 2.28, "O96–H97": 1.0, "Sn101–Br104": 2.54}}, {"state": "saddle 2", "is": "a saddle", "energy_eV": 1.21, "lengths_Å": {"H97–Br104": 1.57, "Sn101–O96": 2.01, "O96–H97": 1.39, "Sn101–Br104": 3.32}, "angles_deg": {"O96–H97–Br104": 157, "Sn101–Br104–H97": 48, "H97–O96–Sn101": 95, "Br104–Sn101–O96": 60}, "imaginary_wavenumber_per_cm": 204, "bonded_neighbours_Å": {"O96": "Si72 1.65, Sn101 2.01", "H97": "Br104 1.57", "Sn101": "O100 1.96, O96 2.01, Br103 2.43, Br102 2.44", "Br104": "H97 1.57"}, "bader_charges_e": {"O96": -1.42, "H97": 0.4, "Sn101": 2.13, "Br104": -0.44}, "gap_eV": {"r²SCAN+rVV10": 3.31, "HSE06-D3(BJ)": 4.16}, "dipole_e_Å": -0.52}, {"state": "the path's end", "is": "a minimum", "energy_eV": 0.89, "lengths_Å": {"H97–Br104": 1.44, "Sn101–O96": 1.96, "O96–H97": 3.05, "Sn101–Br104": 5.36}, "stiff_vibrations_per_cm": [2380], "bonded_neighbours_Å": {"O96": "Si72 1.63, Sn101 1.96", "H97": "Br104 1.44", "Sn101": "O100 1.95, O96 1.96, Br103 2.43, Br102 2.44", "Br104": "H97 1.44"}, "bader_charges_e": {"O96": -1.47, "H97": 0.21, "Sn101": 2.15, "Br104": -0.22}, "gap_eV": {"r²SCAN+rVV10": 3.38, "HSE06-D3(BJ)": 4.25}, "dipole_e_Å": -0.38}, {"state": "the surface after the step", "is": "a minimum", "lengths_Å": {"Sn101–O96": 1.97}, "bonded_neighbours_Å": {"O96": "Si72 1.64, Sn101 1.97", "Sn101": "O100 1.95, O96 1.97, Br103 2.43, Br102 2.43"}, "bader_charges_e": {"O96": -1.47, "Sn101": 2.14}, "gap_eV": {"r²SCAN+rVV10": 4.08, "HSE06-D3(BJ)": 5.14}, "band_edges_from_the_vacuum_eV": {"r²SCAN+rVV10": {"highest_filled": -8.1, "lowest_empty": -4.03}, "HSE06-D3(BJ)": {"highest_filled": -8.86, "lowest_empty": -3.72}}, "dipole_e_Å": -0.35}, {"state": "the leaving gas", "is": "a molecule of HBr", "lengths_Å": {"H97–Br104": 1.42}, "stiff_vibrations_per_cm": [2637], "bonded_neighbours_Å": {"H97": "Br104 1.42", "Br104": "H97 1.42"}, "bader_charges_e": {"H97": 0.13, "Br104": -0.13}, "homo_lumo_gap_eV": {"r²SCAN+rVV10": 6.8, "HSE06-D3(BJ)": 7.32}}]}, "structures": {"about": "Positions in Å of the reacting groups and the atoms that hold them, with the vacuum along +z. The slab is periodic in its plane, so two bonded atoms may be printed a cell apart. The minima and saddles are r²SCAN+rVV10's.", "the path's start": "Si72 8.25 6.42 14.73; O96 8.48 5.10 15.64; H97 7.82 4.39 15.75; O100 11.34 5.34 15.83; Sn101 10.70 5.18 17.66; Br102 9.16 6.89 18.46; Br103 12.76 5.33 18.98; Br104 9.92 2.86 18.08", "saddle 1": "Si72 8.25 6.50 14.76; O96 8.46 5.21 15.76; H97 7.81 4.46 15.79; O100 11.21 5.24 15.64; Sn101 10.34 4.96 17.38; Br102 9.89 7.14 18.38; Br103 12.40 3.86 18.26; Br104 8.84 3.31 18.52", "saddle 2": "Si72 8.21 6.63 14.72; O96 8.20 5.37 15.78; H97 7.16 5.31 16.70; O100 11.12 5.33 15.85; Sn101 9.66 5.11 17.14; Br102 9.78 7.05 18.61; Br103 10.15 3.00 18.24; Br104 6.47 5.02 18.08", "the path's end": "Si72 8.25 6.51 14.72; O96 8.29 5.20 15.69; H97 5.52 6.42 15.27; O100 11.24 5.38 15.91; Sn101 9.69 5.01 17.04; Br102 9.35 6.72 18.74; Br103 10.05 2.85 18.10; Br104 4.72 5.24 15.07"}, "run_times": ["search for the lowest product with the learned potential PET-MAD and D3(BJ), 2 runs (104 to 106 atoms): 482 to 600 s each on 16 vCPUs (AMD EPYC).", "first guesses at the step's saddles with the learned potential PET-MAD and D3(BJ), 2 runs (104 to 106 atoms): 549 to 781 s each on 16 vCPUs (AMD EPYC).", "relaxations with a learned potential, and not DFT, 2 runs (102 to 104 atoms): 19 to 50 s each on one shared H100.", "checks of the proposed structures with the learned potential PET-MAD and D3(BJ), 3 runs (104 to 106 atoms): 31 to 80 s each on 8 vCPUs (AMD EPYC, Intel Xeon).", "r²SCAN+rVV10 relaxation in our DFT code, with the learned potential PET-MAD choosing the steps, 11 runs (101 to 104 atoms): 31 to 194 s each on 16 vCPUs (AMD EPYC, Intel Xeon).", "r²SCAN+rVV10 single point in our DFT code, with a search for lower electronic states, 16 runs (101 to 104 atoms): 40 to 127 s each on 16 vCPUs (AMD EPYC, AMD EPYC 9755, Intel Xeon).", "r²SCAN+rVV10 relaxation of a molecule in our DFT code, with the learned potential PET-MAD choosing the steps, 2 runs (2 to 5 atoms): 16 to 17 s each on 8 vCPUs (AMD EPYC).", "r²SCAN+rVV10 single point of a molecule in our DFT code, with a search for lower electronic states, 2 runs (2 to 5 atoms): 19 to 100 s each on 8 vCPUs (AMD EPYC, Intel Xeon).", "search for the step's paths with the learned potential PET-MAD and D3(BJ) (104 atoms): 4,653 s on 16 vCPUs (AMD EPYC).", "searches for saddles and their ends with a learned potential, and not DFT, 3 runs (104 atoms): 16 to 103 s each on one shared H100.", "turning groups about their bonds, with no energies: 2 s on 4 vCPUs (AMD EPYC).", "r²SCAN+rVV10 search for saddles and their ends in our DFT code, with the learned potential PET-MAD choosing the steps (104 atoms): 1,447 s on 16 vCPUs (AMD EPYC).", "rev-vdW-DF2 single point of a molecule in our DFT code, with a search for lower electronic states (2 atoms): 13 s on 8 vCPUs (AMD EPYC).", "RPBE single point of a molecule in our DFT code, with a search for lower electronic states (2 atoms): 7 s on 8 vCPUs (AMD EPYC).", "HSE06-D3(BJ) single point of a molecule in our DFT code, with a search for lower electronic states (2 atoms): 14 s on 8 vCPUs (AMD EPYC).", "ωB97M-V single point of a molecule in our DFT code, with a search for lower electronic states (2 atoms): 34 s on 8 vCPUs (AMD EPYC).", "rev-vdW-DF2 single point in our DFT code, with a search for lower electronic states (104 atoms): 38 s on 16 vCPUs (AMD EPYC).", "RPBE single point in our DFT code, with a search for lower electronic states (104 atoms): 20 s on 16 vCPUs (AMD EPYC).", "HSE06-D3(BJ) single point in our DFT code, with a search for lower electronic states (104 atoms): 13 s on one H100.", "ωB97M-V single point in our DFT code, with a search for lower electronic states (104 atoms): 24 s on one H100.", "rev-vdW-DF2 single points on 4 structures in our DFT code, with a search for lower electronic states (104 atoms): 151 s on 16 vCPUs (AMD EPYC).", "RPBE single points on 4 structures in our DFT code, with a search for lower electronic states (104 atoms): 111 s on 16 vCPUs (Intel Xeon).", "HSE06-D3(BJ) single points on 4 structures in our DFT code, with a search for lower electronic states (104 atoms): 53 s on one H100.", "ωB97M-V single points on 4 structures in our DFT code, with a search for lower electronic states (104 atoms): 113 s on one H100.", "r²SCAN+rVV10 force constants by finite differences in our DFT code, 5 runs (102 to 104 atoms): 266 to 723 s each on 16 vCPUs (AMD EPYC, Intel Xeon).", "r²SCAN+rVV10 force constants by finite differences in our DFT code (2 atoms): 26 s on 8 vCPUs (AMD EPYC).", "single points of a molecule or a capped cluster in HSE06-D3(BJ), ωB97M-V, r²SCAN+rVV10, in a triple-zeta basis, in our DFT code, 6 runs (2 to 12 atoms): 4 to 23 s each on 8 vCPUs (AMD EPYC 9755).", "CCSD(T) of a molecule or a capped cluster in a triple-zeta basis, with MP2 in a quadruple-zeta one, in our DFT code, 4 runs (12 atoms): 35 to 39 s each on 32 vCPUs (AMD EPYC).", "CCSD(T) of a molecule or a capped cluster in a triple-zeta basis, with MP2 in a quadruple-zeta one, in our DFT code (10 atoms): 38 s on 16 vCPUs (AMD EPYC).", "CCSD(T) of a molecule or a capped cluster in a triple-zeta basis, with MP2 in a quadruple-zeta one, in our DFT code (2 atoms): 3 s on 8 vCPUs (AMD EPYC 9755)."]}